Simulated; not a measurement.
{"material": "amorphous P₀.₇Ta₀.₃O₂.₅ on GaN", "family": "amorphous insulators on GaN and silicon carbide", "design": {"channel": "GaN", "host": "P", "guest": "Ta", "share": 0.3, "nitrogen": 0}, "what": "one cell of amorphous P₀.₇Ta₀.₃O₂.₅", "formula": "Ta9O75P21", "method": "Quenched from the melt with the learned potential PET-MAD, which also gave the vibrations, and relaxed with its cell in r²SCAN (our DFT code). The gap with vibrations is from one snapshot, so its difference from the gap at rest is noisy. A gap is at Γ. It passes over one filled level for every 20 anions, and up to as many empty ones that are spread over fewer than ten atoms. The optical permittivity is from r²SCAN in VASP.", "check_against_measurements": {"summary": "Barriers for holes were compared with 18 photoemission values from three groups, mostly of simple oxides on GaN. A change of insulator within one group's values was 0.63 eV off, against 1.03 eV for predicting no change, but among the metal oxides alone it was hardly better than predicting no change. Barriers for electrons failed the same check (1.6 eV off, no better than no change), and oxynitrides, the interface's own dipole and the other properties are unchecked.", "properties": {"barrier for holes": {"bar": "missed, with an error in a change of 0.63 eV, where 0.5 was allowed and predicting no change gives 1.03", "least_change_taken_as_resolved": "0.65 eV"}}, "failed": {"barrier for electrons": "an error in a change of 1.63 eV, against a bar of 0.50 and 1.60 for predicting no change"}}, "known_limit": "Against 12 measured cases on GaN and SiC, ten of this method's conduction edges were within about 0.8 eV, as often high as low. MgO's was about 3 eV too low, and that of an oxide of Al and Ti 1.5 eV too high. So a change in the barrier for electrons between insulators was no better than predicting none.", "caveats": ["By our own rule, a cell is partly crystallised if its cations' strongest Bragg peak is over half a perfect crystal's. Glassy ones have 0.15 to 0.4 of it, and some lie between.", "The hybrid's gaps of these glasses can miss those of real films by about 2 eV either way. Silica's is 9.9 eV against a measured 8.9 (Afanas'ev and Stesmans, 2000), and MgO's barriers on GaN are 2.3 eV for holes and 0.1 for electrons, against a measured 1.2 and 2.8 (Supardan and colleagues, 2019)."], "quench_ps": 14.1, "partly_crystallised": false, "density_g_cm3": 3.317, "optical_permittivity_zz": 2.501, "gap_ev": {"r2scan": 3.873, "hse06": 4.827, "dielectric_dependent_pbe0": 7.046, "dielectric_dependent_pbe0_with_vibrations": 6.742}, "cations": {"P": {"anions_around": 4.0, "median_bond_angstrom": 1.545}, "Ta": {"anions_around": 6.222, "median_bond_angstrom": 2.018}}, "largest_force_left_ev_angstrom": 0.039, "structure_from_learned_potential": {"lattice_angstrom": [[12.159, 0.0, 0.0], [0.0, 12.159, 0.0], [0.0, 0.0, 12.159]], "sites_fractional": [["P", 0.142, 0.1075, 0.6893], ["O", 0.222, 0.8364, 0.1691], ["P", 0.3154, 0.923, 0.6851], ["O", 0.7036, 0.681, 0.3228], ["P", 0.6177, 0.9308, 0.5322], ["O", 0.8957, 0.028, 0.979], ["O", 0.7247, 0.0132, 0.843], ["Ta", 0.433, 0.8278, 0.4647], ["O", 0.9531, 0.5448, 0.2596], ["O", 0.9873, 0.0283, 0.1837], ["Ta", 0.7434, 0.5772, 0.995], ["O", 0.5545, 0.4444, 0.6672], ["O", 0.5303, 0.9536, 0.4358], ["O", 0.3622, 0.2026, 0.2182], ["O", 0.2529, 0.8101, 0.7029], ["O", 0.364, 0.5036, 0.9886], ["O", 0.7396, 0.5195, 0.7202], ["P", 0.257, 0.1869, 0.2811], ["O", 0.0063, 0.2272, 0.1033], ["O", 0.1418, 0.7397, 0.338], ["O", 0.9632, 0.4824, 0.5759], ["P", 0.9486, 0.3162, 0.0347], ["O", 0.2863, 0.384, 0.8359], ["P", 0.5848, 0.4682, 0.1949], ["P", 0.2062, 0.8423, 0.2865], ["O", 0.6095, 0.5374, 0.4443], ["Ta", 0.678, 0.3866, 0.4372], ["O", 0.0057, 0.2784, 0.5866], ["O", 0.3095, 0.8544, 0.3608], ["O", 0.7593, 0.8748, 0.9896], ["O", 0.8712, 0.6088, 0.0828], ["O", 0.0231, 0.359, 0.3978], ["O", 0.5235, 0.3442, 0.4912], ["O", 0.7192, 0.3512, 0.5946], ["P", 0.1019, 0.6722, 0.4405], ["O", 0.2132, 0.21, 0.7223], ["O", 0.1189, 0.4159, 0.6895], ["Ta", 0.2645, 0.3534, 0.6829], ["P", 0.6808, 0.4194, 0.6939], ["O", 0.0765, 0.5567, 0.0886], ["O", 0.7788, 0.0774, 0.2539], ["O", 0.1847, 0.2878, 0.2998], ["P", 0.2533, 0.7018, 0.6269], ["P", 0.7744, 0.0014, 0.9565], ["O", 0.8491, 0.2518, 0.9949], ["P", 0.5973, 0.3625, 0.9008], ["O", 0.6403, 0.3997, 0.2852], ["O", 0.6434, 0.7088, 0.0351], ["P", 0.4672, 0.3766, 0.5981], ["O", 0.4789, 0.3781, 0.8597], ["O", 0.2367, 0.6021, 0.6894], ["O", 0.5928, 0.8421, 0.8738], ["O", 0.502, 0.3998, 0.139], ["O", 0.1196, 0.9384, 0.3221], ["Ta", 0.1199, 0.2364, 0.454], ["O", 0.733, 0.9266, 0.5022], ["O", 0.4737, 0.0859, 0.0504], ["O", 0.6671, 0.3317, 0.7952], ["O", 0.9203, 0.414, 0.1129], ["O", 0.7908, 0.2546, 0.1892], ["Ta", 0.5669, 0.9888, 0.7822], ["O", 0.0372, 0.1217, 0.3585], ["O", 0.3685, 0.4549, 0.5957], ["O", 0.597, 0.1859, 0.2199], ["Ta", 0.4802, 0.2168, 0.1013], ["P", 0.9565, 0.4618, 0.8569], ["O", 0.2606, 0.138, 0.3963], ["O", 0.7226, 0.0728, 0.0472], ["O", 0.5549, 0.8246, 0.5762], ["O", 0.0447, 0.0884, 0.7558], ["O", 0.1824, 0.0996, 0.2093], ["P", 0.3669, 0.3973, 0.9351], ["O", 0.9306, 0.382, 0.7532], ["P", 0.6004, 0.6306, 0.3561], ["P", 0.6801, 0.7835, 0.9396], ["O", 0.2333, 0.0113, 0.7199], ["P", 0.9679, 0.5388, 0.1338], ["O", 0.5056, 0.7119, 0.3886], ["P", 0.0042, 0.3874, 0.6458], ["O", 0.7541, 0.698, 0.8801], ["O", 0.1525, 0.7318, 0.5435], ["O", 0.5219, 0.1131, 0.8284], ["Ta", 0.9651, 0.497, 0.4112], ["O", 0.5339, 0.5699, 0.2556], ["O", 0.4185, 0.2787, 0.6606], ["Ta", 0.8678, 0.1252, 0.1163], ["O", 0.6346, 0.4792, 0.9305], ["O", 0.6823, 0.5121, 0.1274], ["O", 0.8438, 0.478, 0.9125], ["O", 0.8144, 0.4548, 0.4181], ["O", 0.1346, 0.5528, 0.4261], ["O", 0.3686, 0.2893, 0.0027], ["O", 0.5937, 0.0165, 0.6294], ["P", 0.7137, 0.187, 0.2659], ["O", 0.6029, 0.2766, 0.9887], ["O", 0.7137, 0.2343, 0.3846], ["P", 0.0779, 0.048, 0.2674], ["O", 0.2211, 0.3152, 0.5306], ["O", 0.3551, 0.714, 0.5526], ["O", 0.9775, 0.6685, 0.4465], ["O", 0.1324, 0.1097, 0.5631], ["O", 0.023, 0.5573, 0.8341], ["O", 0.415, 0.9239, 0.7599], ["O", 0.3466, 0.9321, 0.5652], ["O", 0.0143, 0.3685, 0.9371]]}, "structure_after_r2scan": {"lattice_angstrom": [[12.213, 0.174, 0.053], [0.174, 11.621, 0.337], [0.053, 0.337, 12.283]], "sites_fractional": [["P", 0.1452, 0.1084, 0.6956], ["O", 0.242, 0.8322, 0.1745], ["P", 0.3158, 0.9103, 0.6901], ["O", 0.7087, 0.6833, 0.3101], ["P", 0.6184, 0.9306, 0.5444], ["O", 0.8866, 0.0198, 0.9845], ["O", 0.7133, 0.018, 0.853], ["Ta", 0.4395, 0.8337, 0.4678], ["O", 0.9635, 0.5556, 0.2519], ["O", 0.9926, 0.024, 0.1867], ["Ta", 0.7417, 0.5777, 0.9984], ["O", 0.5476, 0.4543, 0.6514], ["O", 0.5335, 0.9649, 0.4472], ["O", 0.3628, 0.1994, 0.2199], ["O", 0.2626, 0.7855, 0.707], ["O", 0.3299, 0.5065, 0.9792], ["O", 0.7239, 0.5378, 0.7136], ["P", 0.2577, 0.1844, 0.2827], ["O", 0.0149, 0.222, 0.0961], ["O", 0.1831, 0.7215, 0.3508], ["O", 0.9474, 0.4849, 0.5672], ["P", 0.9586, 0.3225, 0.0311], ["O", 0.2817, 0.3773, 0.8277], ["P", 0.5818, 0.4666, 0.1949], ["P", 0.2238, 0.8379, 0.2902], ["O", 0.6138, 0.5347, 0.4371], ["Ta", 0.6837, 0.376, 0.4352], ["O", 0.0021, 0.2737, 0.5882], ["O", 0.3217, 0.868, 0.362], ["O", 0.7346, 0.8831, 0.0159], ["O", 0.8667, 0.6172, 0.0807], ["O", 0.0197, 0.3562, 0.3956], ["O", 0.535, 0.3249, 0.4964], ["O", 0.722, 0.3617, 0.5954], ["P", 0.1157, 0.6604, 0.4451], ["O", 0.219, 0.2113, 0.7159], ["O", 0.1104, 0.4201, 0.6783], ["Ta", 0.2634, 0.3695, 0.6722], ["P", 0.6722, 0.4327, 0.6869], ["O", 0.0753, 0.5822, 0.0746], ["O", 0.7855, 0.0661, 0.2484], ["O", 0.1848, 0.2903, 0.2985], ["P", 0.2665, 0.682, 0.6273], ["P", 0.7626, 0.009, 0.9659], ["O", 0.855, 0.2642, 0.9973], ["P", 0.5887, 0.3728, 0.8971], ["O", 0.6255, 0.3888, 0.2899], ["O", 0.6318, 0.7021, 0.0529], ["P", 0.4688, 0.374, 0.5886], ["O", 0.4714, 0.4023, 0.8586], ["O", 0.2611, 0.5697, 0.6879], ["O", 0.5692, 0.8539, 0.9027], ["O", 0.497, 0.4078, 0.1357], ["O", 0.1223, 0.9225, 0.3227], ["Ta", 0.1226, 0.2313, 0.4564], ["O", 0.7335, 0.9255, 0.5148], ["O", 0.4791, 0.0752, 0.0612], ["O", 0.6559, 0.3405, 0.7915], ["O", 0.9374, 0.4194, 0.1114], ["O", 0.7926, 0.2569, 0.1886], ["Ta", 0.5563, 0.992, 0.7911], ["O", 0.0388, 0.1148, 0.3608], ["O", 0.37, 0.4521, 0.5597], ["O", 0.6013, 0.1811, 0.2197], ["Ta", 0.4808, 0.2133, 0.1018], ["P", 0.9537, 0.4715, 0.8457], ["O", 0.2618, 0.1295, 0.3985], ["O", 0.7202, 0.0945, 0.0468], ["O", 0.5564, 0.8168, 0.5824], ["O", 0.049, 0.096, 0.7651], ["O", 0.1854, 0.0963, 0.2138], ["P", 0.3538, 0.3996, 0.9276], ["O", 0.9262, 0.385, 0.7512], ["P", 0.6054, 0.6347, 0.347], ["P", 0.6615, 0.7917, 0.9631], ["O", 0.2285, 0.9954, 0.7279], ["P", 0.9728, 0.5527, 0.127], ["O", 0.5145, 0.7219, 0.3835], ["P", 0.9969, 0.3872, 0.6411], ["O", 0.7386, 0.7161, 0.8934], ["O", 0.1587, 0.71, 0.5543], ["O", 0.5004, 0.1191, 0.829], ["Ta", 0.9624, 0.5006, 0.4044], ["O", 0.5378, 0.5785, 0.2492], ["O", 0.4176, 0.2841, 0.6668], ["Ta", 0.8716, 0.1247, 0.114], ["O", 0.6333, 0.4871, 0.9295], ["O", 0.6863, 0.4976, 0.1289], ["O", 0.8447, 0.4884, 0.9078], ["O", 0.8156, 0.4475, 0.4008], ["O", 0.1355, 0.5327, 0.4386], ["O", 0.3696, 0.2863, 0.9991], ["O", 0.5906, 0.0152, 0.6389], ["P", 0.7174, 0.1802, 0.2636], ["O", 0.5937, 0.277, 0.9836], ["O", 0.7202, 0.2188, 0.3827], ["P", 0.08, 0.0427, 0.2706], ["O", 0.2171, 0.3163, 0.5283], ["O", 0.3632, 0.7029, 0.5498], ["O", 0.9934, 0.6792, 0.4341], ["O", 0.1353, 0.1019, 0.5702], ["O", 0.0148, 0.5717, 0.8118], ["O", 0.4153, 0.9108, 0.7621], ["O", 0.3439, 0.9279, 0.5704], ["O", 0.0197, 0.3778, 0.9299]]}, "run_times": ["r²SCAN and HSE06 on the channel's crystal in our DFT code (4 atoms): 11 s on 16 vCPUs (Intel Xeon).", "melt, quench and vibrations of the glass with PET-MAD, 6 runs (105 atoms): 1,469 to 3,062 s each on 4 vCPUs (AMD EPYC, Intel Xeon).", "r²SCAN relaxation of the glass in our DFT code, 6 runs (105 atoms): 200 to 850 s each on 16 vCPUs (AMD EPYC, Intel Xeon).", "levels of the glass in our DFT code, once with HSE06 and twice with dielectric-dependent PBE0, 6 runs (105 atoms): 244 to 574 s each on 16 vCPUs (AMD EPYC, Intel Xeon).", "melt and quench of the insulator on the channel with PET-MAD, 10 runs (282 atoms): 712 to 2,205 s each on 16 vCPUs (AMD EPYC, Intel Xeon).", "r²SCAN relaxation of the stack in our DFT code, 10 runs (372 atoms): 565 to 1,370 s each on 16 vCPUs (AMD EPYC, Intel Xeon)."]}